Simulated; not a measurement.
{"formula": "Y(NO3)3", "space_group": "P2_1/c", "property": "point defect", "of": {"defect": "O vacancy", "site_is_one_of": [["O", "4e", 0.0474, 0.2375, 0.5804], ["O", "4e", 0.0779, 0.07, 0.777], ["O", "4e", 0.0975, 0.5349, 0.8425], ["O", "4e", 0.2219, 0.6795, 0.6015], ["O", "4e", 0.2658, 0.2307, 0.9556], ["O", "4e", 0.3147, 0.5309, 0.1876], ["O", "4e", 0.3323, 0.6575, 0.7947], ["O", "4e", 0.4285, 0.1543, 0.085], ["O", "4e", 0.4445, 0.2385, 0.3687]]}, "method": {"name": "r²SCAN+rVV10 supercell at one k-point, searched from several starting structures in PBEsol, corrected for its size, and set against HSE06's band edges", "program": "VASP 6.6.1, with our DFT code for the band edges and the permittivity, and pydefect 0.10.1 for the correction", "known_error": "Seven anion vacancies' levels were 0.6 eV from measured ones on average; formation energies were 0.5 eV off for Schottky and Frenkel pairs, nearly all in halides, and a like calculation of neutral oxygen vacancies was 0.8 eV off."}, "notes": ["The remaining notes are on the crystal's structure and ground state.", "The gap in r²SCAN+rVV10 is typically 20 to 30% too narrow, by our tests."], "caution": "Some of these results are doubtful; see the notes after them.", "values": {"stable_charges": null, "transition_levels": null, "formation_energy_with_fermi_level_at_valence_band_top_eV": null, "formation_energy_with_fermi_level_in_mid_gap_eV": null}, "structure": {"cell": {"a": 10.876, "b": 6.098, "c": 9.567, "beta": 93.06}, "sites": [["Y", "4e", 0.2375, 0.178, 0.2105], ["N", "4e", 0.0075, 0.1123, 0.6715], ["N", "4e", 0.2894, 0.7288, 0.195], ["N", "4e", 0.3847, 0.2149, 0.9691], ["O", "4e", 0.0474, 0.2375, 0.5804], ["O", "4e", 0.0779, 0.07, 0.777], ["O", "4e", 0.0975, 0.5349, 0.8425], ["O", "4e", 0.2219, 0.6795, 0.6015], ["O", "4e", 0.2658, 0.2307, 0.9556], ["O", "4e", 0.3147, 0.5309, 0.1876], ["O", "4e", 0.3323, 0.6575, 0.7947], ["O", "4e", 0.4285, 0.1543, 0.085], ["O", "4e", 0.4445, 0.2385, 0.3687]], "relaxed_in": "r²SCAN+rVV10", "starting_structure": "a calculated one from the Materials Project"}, "ground_state": {"method": "r²SCAN+rVV10", "program": "our DFT code", "energy_above_hull_meV_per_atom": 0, "magnetic_order": "none"}, "notes_on_the_results": {"notes": ["Charges from +2 to 0 were calculated, in a supercell of 104 atoms whose images lie 11.3 Å apart. There, at one mean-value k-point, away from Γ, VASP relaxed eight defect structures with PBEsol, and then, with r²SCAN+rVV10, the best at each charge that the defect held. A relaxation stops, often at its first step in the second functional, once it is predicted to gain under 4 meV more in the first or 8 meV in the second, and that gain is counted. One that runs out of steps may have up to 50 meV left. The size correction (after Kumagai and Oba) uses a static permittivity of 4.5 to 5.8 by axis. Of the nine sites that O has, only three were calculated.", "The band edges are HSE06's, by our DFT code, 5.4 eV apart. Aligned by the mean electrostatic potential, HSE06's valence-band top lies 0.93 eV below r²SCAN+rVV10's, and its conduction-band bottom 0.56 eV above r²SCAN+rVV10's, whose gap is 3.88 eV with the supercell's settings. Unless it is said below, a deep level stays put while those edges move, so its depth changes by that edge's shift.", "The defect's levels aren't settled, since at a charge of +1 a run didn't finish or didn't settle.", "The study goes on without counting those runs of the defect, so none of the numbers below is settled. As the Fermi level rises through the gap, the defect's charge goes from +1 to 0. (+1/0) lies 1.31 eV above the valence-band top and 4.06 eV below the conduction-band bottom.", "At a charge of +1, with one unpaired electron and 94% of the atoms' spin on one N and two O, its nearest N (at first 1.26 Å away) moves about 0.15 Å outwards. At a charge of 0, its nearest N (at first 1.26 Å away) moves about 0.25 Å inwards.", "Formation energy, not settled: 1.35 eV with the Fermi level in mid-gap (0.04 eV at the valence-band top and 1.35 eV at the conduction-band bottom), with a chemical potential, counted from the element at 0 K, of −0.13 eV for O, in equilibrium with N₂ gas at 1000 K and 1 bar and solid YO(NO₃) from the Materials Project. By these energies the crystal can't form from N₂ and O₂ at 1000 K and 1 bar (−1.03 eV for N and −1.10 eV for O), so the growth that needs the least of those gases is taken, whether or not it is the best.", "At a charge of +1 the defect can capture an electron from the conduction-band bottom, which frees 4.06 eV. Its luminescence isn't settled, since its levels aren't, so these numbers are only for information. The atoms then move, by 5.2 amu^½ Å in mass-weighted distance, and give 1.86 eV to phonons, so the emission peaks at 2.20 eV. Of that relaxation, 0.35 eV is the correction for the cell's size, mostly for the ions' polarisation beyond it. The motion and its forces are only those within the cell. By the forces that set off that motion, the phonons' mean energy is 106 meV, and so the Huang–Rhys factor is 18. That makes the band 1.04 eV wide at half its height in the cold, and 1.06 eV at 300 K. The two states' parabolas cross 0.65 eV up, which is the classical barrier to capture without light. Any error in HSE06's gap passes into these energies.", "At a charge of +1 at least one starting structure didn't settle, or rearranged the whole cell, and is left out. It didn't settle on every site, so a lower one may have been missed. No run was made at a negative charge, since the search stops where PBEsol shows no level of the defect's own for more electrons, so such a state isn't ruled out."]}, "run_times": {"this_property": ["Our DFT code, r²SCAN single point, 2 runs (52 atoms): 11 s (18 k-points) and 15 s (72 k-points) on 16 vCPUs (AMD EPYC).", "Our DFT code, r²SCAN single point with band energies, 3 runs (52 atoms): from 9 s (18 k-points, bands at 5 k-points) to 29 s (18 k-points, bands at 66 k-points) on 16 vCPUs (AMD EPYC), summing to 50 s.", "Our DFT code, HSE06 single point (52 atoms, 12 k-points): 3.2 min on 16 vCPUs (AMD EPYC).", "Our DFT code, r²SCAN DFPT Γ-point phonons, permittivity and Born charges with their ground state (52 atoms, 18 k-points, further k-points of its own for the field's response): 3.2 min on 16 vCPUs (AMD EPYC).", "pydefect, finite-size charge corrections, 7 runs: 1 to 2 s each on 4 vCPUs (AMD EPYC), summing to 13 s.", "Its runs, timed or not, include those on the perfect crystal, and any on an element, but not those behind its hull of competing phases."]}}